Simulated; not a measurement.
{"formula": "Ca3Si2O6(OH)2·2H2O", "space_group": "Cc", "property": "Bader charges", "method": {"name": "r²SCAN, with Bader's analysis of the density", "program": "our DFT code", "known_error": "In our tests on over 100 crystals, our DFT code's and VASP's mean charges of an element differed by 0.01 e in the median, and by about 0.3 e at most, in perchlorates, where our DFT code's match a calculation with all the electrons."}, "notes": ["Sites are numbered by element in the order of the structure's list, and are given only where an element's atoms differ by 0.05 e or more.", "A Bader charge is not an oxidation state: in a salt it's usually smaller, and in an alloy it also counts how the atoms share the space.", "Our own script averages the atoms' charges, and gives any maximum of the density on a bond between two like atoms of a non-metal or metalloid to those atoms.", "The remaining notes are on the crystal's structure and ground state.", "The gap in r²SCAN is typically 20 to 30% too narrow, by our tests."], "structure": {"cell": {"a": 16.213, "b": 5.627, "c": 11.609, "beta": 126.35}, "sites": [["Ca", "4a", 0, 0.2001, 0], ["Ca", "4a", 0.1189, 0.2193, 0.8214], ["Ca", "4a", 0.1836, 0.2877, 0.5786], ["H", "4a", 0.298, 0.3005, 0.1578], ["H", "4a", 0.3267, 0.367, 0.0539], ["H", "4a", 0.3234, 0.155, 0.5223], ["H", "4a", 0.3497, 0.0225, 0.7887], ["H", "4a", 0.4062, 0.2624, 0.9519], ["H", "4a", 0.4376, 0.1127, 0.0851], ["Si", "4a", 0.2223, 0.2315, 0.2889], ["Si", "4a", 0.4739, 0.1971, 0.7893], ["O", "4a", 0.0346, 0.0599, 0.3691], ["O", "4a", 0.044, 0.477, 0.8939], ["O", "4a", 0.15, 0.0153, 0.1835], ["O", "4a", 0.1625, 0.4804, 0.2271], ["O", "4a", 0.246, 0.1554, 0.4455], ["O", "4a", 0.2678, 0.3592, 0.0575], ["O", "4a", 0.3309, 0.2317, 0.3107], ["O", "4a", 0.3644, 0.1944, 0.7764], ["O", "4a", 0.4367, 0.718, 0.5543], ["O", "4a", 0.4415, 0.1584, 0.6293]], "relaxed_in": "r²SCAN", "starting_structure": "a measured one from the Crystallography Open Database"}, "values": {"mean_charges_e": {"Ca": 1.65, "H": 0.63, "Si": 3.3, "O": -1.53}, "charges_of_unlike_sites_e": {"O1": -1.63, "O2": -1.62, "O3": -1.62, "O4": -1.63, "O5": -1.53, "O6": -1.32, "O7": -1.57, "O8": -1.52, "O9": -1.31, "O10": -1.58}, "mean_basin_volumes_Å3": {"Ca": 12.0, "H": 1.5, "Si": 2.8, "O": 16.3}}, "ground_state": {"method": "r²SCAN", "program": "our DFT code", "energy_above_hull_meV_per_atom": 0, "magnetic_order": "none"}, "run_times": {"this_property": ["Our DFT code, r²SCAN single point with Bader charges (42 atoms, 108 k-points): 27 s on 16 vCPUs (AMD EPYC)."]}}